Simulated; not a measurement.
{"formula": "BaNiUS4", "space_group": "P-1", "property": "relaxed structure and formation energy", "method": {"name": "r²SCAN", "program": "dft", "known_error": "On compounds of Pa to Cm in our tests, with or without rVV10, it missed over 50 measured formation enthalpies by 0.07 to 0.08 eV per atom and 147 volumes by 2.2% on average. Its competing phases and elements may have used any of our builds. Put on one zero, their energies agreed within 0.13 meV per atom in nine of ten, but about one magnetic run in fifty ended in another state."}, "notes": ["A learned potential took the relaxation's first steps, and DFT finished it. No distortion of lower symmetry was looked for, except any that an order of spins or orbitals brings, so the crystal may be unstable against one.", "The values with spin–orbit coupling rest on a further run, with no atom moved and the spins started along c. All the others leave it out. With Pa to Cm we haven't tested the coupling's effect on the formation energy against measurement, and it can differ much between functionals and between programs.", "The hull is built from a list of measured and predicted phases of these elements, in the same method. Most of those were relaxed by a learned potential and then loosely by DFT, which in a few left the potential's cell as it was.", "In our tests the cohesive energies of 22 transition metals missed by 0.4 eV per atom on average, and a compound carries its elements' errors in proportion.", "In our tests the cohesive energies of Th to Cm missed by up to 1 eV per atom.", "A label such as S1 counts that element's sites, in the structure's order.", "The formation energy is relative to bcc Ba, ferromagnetic fcc Ni, α-U and orthorhombic S₈.", "Our list of phases has no other structure of this formula, so none was compared.", "A partly filled 5f shell has several states in r²SCAN, and a calculation can end in one that is up to 0.1 eV per atom above the lowest, with another gap and another ranking of the magnetic orders. An order of the 5f electrons can distort a crystal far more here than it really does: in our tests it strained a cubic one by 3.5%.", "The moments on uranium are the spins alone, without the orbital moment, which opposes the spin and is usually as large or larger. The real moments on uranium, and their order, may be quite different, or they may vanish.", "Uranium has no stable isotope, so this crystal is radioactive.", "Its two gaps alone don't show whether spin–orbit coupling has inverted the bands.", "r²SCAN can choose the wrong magnetic order, or give one to a crystal that really has none."], "values": {"formation_energy_eV_per_atom": -1.603, "energy_above_hull_meV_per_atom": 59, "cohesive_energy_eV_per_atom": 5.03, "band_gap_eV": 0.2, "gap_is_direct": false, "least_direct_gap_eV": 0.23, "density_g_per_cm3": 5.7, "volume_Å3_per_atom": 23.42, "magnetic_order": "ferrimagnetic", "kind_of_order_is_decided_in_this_method": true, "net_moment_μB_per_formula_unit": 0.0, "formation_energy_with_spin_orbit_eV_per_atom": -1.607, "band_gap_with_spin_orbit_eV": 0.14, "dimensions_of_bonding": 3, "is_polar": false, "nearest_neighbours_Å": {"Ni–S": 2.21, "U–S": 2.69, "Ba–S": 3.03}, "neighbours": {"Ba": "8 S at 3.03 to 3.50 Å [1 more S at 4.01 Å]", "Ni": "4 S (2 at 2.21, 1 at 2.22 and 1 at 2.23 Å) and 2 U at 3.26 and 3.34 Å [NiS₄ tetrahedron, angles 98 to 120°]", "U": "7 S at 2.69 to 2.94 Å and 2 Ni at 3.26 and 3.34 Å", "S1 and S2": "1 Ni at 2.22 to 2.23 Å, 2 U at 2.70 to 2.88 Å and 2 Ba at 3.26 to 3.40 Å", "S3": "1 Ni at 2.21 Å, 1 U at 2.72 Å and 3 Ba (1 at 3.16, 1 at 3.35 and 1 at 3.50 Å)", "S4": "1 Ni at 2.21 Å, 2 U at 2.69 and 2.94 Å and 1 Ba at 3.03 Å"}, "shortest_distances_of_other_pairs_Å": {"Ba–Ni": 3.63}, "lowest_mixture_of_other_formulas": [{"formula": "BaUS3", "space_group": "Pnma", "share_of_atoms": 0.714, "formation_energy_eV_per_atom": -2.133, "structure_is_from": "the Materials Project"}, {"formula": "NiS", "space_group": "P6_3/mmc", "share_of_atoms": 0.286, "formation_energy_eV_per_atom": -0.486}], "energy_above_that_mixture_meV_per_atom": 59}, "structure": {"cell": {"a": 6.289, "b": 6.503, "c": 8.532, "alpha": 88.52, "beta": 70.78, "gamma": 84.28}, "sites": [["Ba", "2i", 0.2502, 0.2485, 0.4369], ["Ni", "2i", 0.2254, 0.7423, 0.1796], ["U", "2i", 0.2339, 0.2104, 0.9377], ["S", "2i", 0.0059, 0.5026, 0.7978], ["S", "2i", 0.0336, 0.9858, 0.7742], ["S", "2i", 0.4222, 0.7469, 0.3515], ["S", "2i", 0.443, 0.7835, 0.9209]], "relaxed_in": "r²SCAN", "before_relaxation": {"source": "a calculated one from the Alexandria database", "left_out_as_compressed": true, "compared_with": "the relaxed cell, which is over 3% larger"}}, "notes_on_the_results": {"notes": ["The crystal's relaxation began in space group P2_1/m with 14 atoms in the primitive cell, and didn't keep that symmetry.", "Through its 8 S, Ba shares faces with 2 U, edges with 4 Ba, 3 Ni and 1 U, and corners with 2 Ba, 2 Ni and 5 U. Through its 4 S, Ni shares edges with 3 Ba and 3 U, and corners with 2 Ba and 1 U. Through its 7 S, U shares faces with 2 Ba, edges with 1 Ba, 3 Ni and 3 U, and corners with 5 Ba and 1 Ni.", "The band gap is indirect, from the zone-boundary point k = (0.5, 0.5, 0) to a point near k = (0.38, 0, 0.5). Both edges of the gap belong to the spin of the negative moments. The least direct gap within one spin lies at a point near k = (0.49, −0.29, 0.13). r²SCAN puts the filled 5f levels of uranium too high and the empty ones too low, so the real gap may be much wider than r²SCAN's. Here k is in the reciprocal axes of the conventional cell."]}, "run_times": {"relaxation_and_ground_state": ["The learned potential PET-OMat, first guess at the structure, which DFT may not use (14 atoms): 13 s on 4 vCPUs (Intel Xeon).", "r²SCAN single point (14 atoms, 36 k-points, spin-polarised): 71 s on 4 vCPUs (Intel Xeon).", "r²SCAN single point, 4 runs (28 atoms, spin-polarised, light settings): from 36 s (48 k-points) to 88 s (60 k-points) on 16 vCPUs (Intel Xeon), summing to 3.4 min.", "r²SCAN relaxation, 11 runs (spin-polarised): from 3.0 min (28 atoms, 36 k-points, 2 steps) to 24 min (28 atoms, 72 k-points, 12 steps) on 16 vCPUs, summing to 98 min.", "r²SCAN relaxation, 2 runs (28 atoms, 36 k-points, spin-polarised): 7.6 min (2 steps) and 29 min (15 steps) on 32 vCPUs (Intel Xeon).", "r²SCAN single point (14 atoms, 96 k-points, light settings): 38 s on 4 vCPUs (Intel Xeon).", "r²SCAN single point, 47 runs (spin-polarised): from 7 s (14 atoms, 96 k-points, light settings) to 2.9 min (28 atoms, 144 k-points) on 16 vCPUs, summing to 30 min.", "r²SCAN relaxation, with its SCF unconverged, 2 runs (28 atoms, 36 k-points, spin-polarised): 4.3 to 4.9 min each on 16 vCPUs (Intel Xeon).", "r²SCAN single point with band energies, 4 runs (14 atoms, spin-polarised): from 26 s (45 k-points, bands at 21 k-points) to 89 s (144 k-points, bands at 229 k-points) on 16 vCPUs, summing to 3.4 min.", "r²SCAN+SOC single point with band energies, 2 runs (14 atoms, 45 k-points): 59 s (with a search for the band edges over many further k-points) and 1.9 min (bands at 21 k-points) on 16 vCPUs (Intel Xeon).", "Together these used 59 vCPU-hours."]}}